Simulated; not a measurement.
{"material": "amorphous Al₈₄Hf₁₆ oxide", "nominal_atomic_percent": {"Al": 32.56, "Hf": 6.2, "O": 61.24}, "how_its_cells_were_made": "The learned potential PET-MAD-S 1.6 cooled 6 melts of about 98 atoms (starting temperature 3100 to 3500 K) at 68 to 77 K/ps, with its pressure corrected to DFT's, to 45% of their starting temperature, and then to 300 K in a few ps. VASP, in r²SCAN+rVV10 without spin, then relaxed each glass's atoms and volume at 0 K. Springs kept the hot anions from pairing. So fast a quench leaves more disorder than a real glass has, and the composition may really crystallise or unmix.", "cell": "Number 6 of 6. One cell's values scatter about the glass's.", "atoms_in_the_cell": {"Al": 32, "Hf": 6, "O": 60}, "structure": {"method": "A learned potential's quench, last relaxed in r²SCAN+rVV10 by our DFT code.", "cubic_cell_side_angstrom": 10.335, "positions_angstrom": {"Al": [[9.32, 9.51, 6.57], [0.42, 7.28, 6.05], [0.74, 5.42, 3.76], [7.81, 2.73, 8.08], [2.34, 8.22, 3.1], [5.24, 7.9, 8.3], [0.15, 3.76, 8.58], [2.11, 6.54, 8.58], [9.47, 7.4, 2.01], [3.19, 3.52, 7.51], [0.06, 9.81, 3.67], [6.19, 6.82, 5.97], [0.74, 8.96, 0.38], [1.2, 1.43, 6.86], [4.86, 4.37, 4.81], [7.55, 2.62, 2.19], [3.15, 6.9, 5.31], [7.48, 7.54, 0.09], [8.55, 1.54, 5.19], [1.28, 1.52, 0.12], [2.55, 2.55, 3.4], [7.53, 8.94, 3.93], [7.05, 5.4, 8.06], [6.58, 6.25, 2.97], [8.95, 4.68, 5.9], [6.36, 10.26, 1.27], [3.33, 0.29, 1.72], [10.0, 2.83, 3.39], [9.74, 7.09, 8.9], [4.93, 4.28, 2.11], [2.54, 4.42, 10.2], [5.72, 0.89, 3.94]], "Hf": [[8.55, 0.53, 9.82], [2.76, 9.72, 8.63], [5.33, 2.53, 9.94], [3.2, 0.08, 5.02], [6.43, 0.11, 7.18], [4.03, 7.2, 0.67]], "O": [[1.16, 8.23, 9.09], [9.63, 7.83, 7.27], [3.52, 7.69, 8.89], [8.96, 4.12, 7.58], [7.63, 6.93, 1.74], [7.42, 1.89, 6.56], [9.1, 3.25, 2.03], [2.18, 1.75, 1.75], [2.41, 6.12, 0.37], [1.17, 3.31, 10.06], [0.12, 8.8, 5.18], [2.06, 6.97, 6.7], [4.86, 0.72, 0.78], [2.26, 10.19, 6.74], [5.58, 6.27, 7.67], [9.24, 2.29, 9.1], [4.24, 3.56, 6.16], [8.03, 6.49, 9.07], [9.76, 1.1, 3.77], [3.86, 2.36, 8.68], [9.48, 7.88, 0.2], [5.16, 0.47, 5.54], [5.03, 6.09, 1.99], [10.29, 0.26, 0.48], [8.3, 9.88, 8.03], [2.09, 6.56, 3.9], [3.97, 3.84, 0.65], [4.78, 9.76, 8.32], [7.09, 1.93, 3.8], [9.84, 5.94, 2.76], [1.18, 3.73, 3.46], [5.74, 7.49, 10.01], [3.45, 8.46, 4.64], [3.88, 3.74, 3.43], [1.38, 3.17, 7.3], [4.67, 6.1, 5.24], [6.22, 3.38, 1.35], [6.84, 7.38, 4.32], [6.72, 1.34, 8.91], [0.46, 5.66, 8.71], [6.59, 3.85, 8.78], [6.22, 4.66, 3.65], [3.67, 8.67, 1.94], [2.1, 1.78, 5.02], [2.35, 10.02, 0.29], [1.83, 9.93, 3.42], [0.91, 8.15, 1.95], [9.94, 0.87, 6.39], [9.15, 3.27, 4.91], [1.41, 0.96, 8.7], [2.98, 4.95, 8.54], [7.54, 1.21, 1.13], [9.01, 8.88, 2.98], [7.92, 9.95, 5.36], [7.31, 9.3, 0.2], [4.06, 1.03, 3.29], [7.45, 5.56, 6.25], [6.29, 9.8, 2.99], [6.18, 8.42, 6.8], [10.31, 5.71, 5.39]]}}, "density": {"method": "The volume that VASP's r²SCAN+rVV10 gave after the learned potential's quench.", "known_error": "It was 4% from the measured density (root mean square) in 45 oxide glasses and dense films.", "g_per_cm3": 4.35}, "thermal_conductivity": {"method": "Calculated by the harmonic theory of Allen and Feldman, in r²SCAN+rVV10 without spin, by our plane-wave PAW DFT code. That relaxed the cell's atoms again at its volume, to 0.003 eV/Å, and found its force constants by perturbation theory, at 500 eV and Γ. They were interpolated to 4×4×4 wavevectors, with the long-ranged forces of the Born charges. A mode's diffusivity sums its couplings to the others by the heat flux, and we gave that sum's delta function a Gaussian's standard deviation of 1.5 meV, which is four spacings of the lower half of the modes. The modes have Bose–Einstein statistics, and the structure is frozen at every temperature. Anharmonicity, the long free paths of sound waves, any electrons' heat and a film's interfaces are left out.", "known_error": "It usually reads low, and it failed its check on films. For about 55 bulk oxide glasses at room temperature, it gave a median 0.8 of the measured value, and 0.65 to 1.1 for eight in ten. About a quarter of those were measured as diffusivities, which we multiplied by our own heat capacities. For 19 oxide and nitride films the median was 0.8 too, but that range was 0.5 to 1.6, and it predicted the changes between one laboratory's films no better than assuming none. In–Zn and In–Ga–Zn oxides read 0.45 to 0.75, and no oxide of Hf or Zr could be checked. Other temperatures are nearly unchecked, and the cold values can be much lower still, as Si₃N₄'s was at 100 K.", "at_300_k_w_per_m_k": 1.12, "along_x_y_and_z_at_300_k_w_per_m_k": [1.1, 1.14, 1.11], "by_temperature_w_per_m_k": {"100 K": 0.421, "150 K": 0.667, "200 K": 0.862, "250 K": 1.01, "300 K": 1.12, "400 K": 1.26, "500 K": 1.35, "600 K": 1.4}}, "dielectric_response": {"method": "Perturbation theory in r²SCAN+rVV10 by our DFT code, on a shifted 2×2×2 mesh, with the ions' part from the harmonic modes at Γ. One soft mode can dominate that part in a cell.", "known_error": "These weren't themselves checked against measurements. In 356 oxide cells both constants were a median 2% above those of a method in VASP, whose static constant erred by about 25% against measured oxides. That one was 1.6 to 1.8 times too high for five of nine films with much La or Zr, and only 0.4 to 0.6 of the four highest measured constants, those of Nb₂O₅, SrTa₂O₆, LaLuO₃ and a bismuth borate.", "electronic_dielectric_constant": 3.03, "static_dielectric_constant": 9.15, "mean_born_charges_e": {"Al": 2.8, "Hf": 4.47, "O": -1.94}}, "run_times": ["r²SCAN+rVV10 relaxation, perturbation theory with a field and Allen–Feldman sums in our DFT code (98 atoms): 433 s on 16 vCPUs (AMD EPYC)."]}